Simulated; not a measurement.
{"formula": "EuFe2Si2", "space_group": "I4/mmm", "property": "magnetic moments under pressure", "method": {"name": "r²SCAN, from cells of slightly less and more volume with the shape and atoms relaxed, at 0 K", "program": "dft", "known_error": "In our tests of r²SCAN on three strongly magnetic metals, the net moment's fall with pressure was within 12% of the measured one in two of them, but three times too small in YFe₂, and in 29 crystals whose d ln m/d ln V was 1 or more, another meta-GGA found no magnetic order in half, and typically differed by a factor of two in the rest."}, "notes": ["The remaining notes are on the crystal's structure and ground state.", "r²SCAN puts Eu's filled 4f levels too high, which narrows the gap of a compound of divalent Eu or closes it, and its volume can be 5% too small. It also binds trivalent Eu too weakly, by about 0.6 eV for each Eu atom beyond its usual error, in our test against measurement. r²SCAN puts the magnetic metals Cr, Fe and Co too low in energy beside many of their compounds, so one that has been made can seem unstable, most of all where that element is among its competing phases.", "r²SCAN can give a metal moments that are too large, or that the real one lacks, and can choose the wrong order."], "caution": "The crystal's structure or ground state is in some doubt; see the notes after the results.", "structure": {"cell": {"a": 3.953, "c": 10.437}, "sites": [["Eu", "2a", 0, 0, 0], ["Fe", "4d", 0, 0.5, 0.25], ["Si", "4e", 0, 0, 0.3778]], "relaxed_in": "r²SCAN", "starting_structure": "a calculated one from the Materials Project"}, "values": {"log_moment_slope_with_log_volume": 0.63, "hydrostatic_bulk_modulus_GPa": 90.4}, "ground_state": {"method": "r²SCAN", "program": "dft", "energy_above_hull_meV_per_atom": 32, "magnetic_order": "antiferromagnetic", "kind_of_order_is_decided_in_this_method": false}, "notes_on_the_results": {"notes": ["With 2% less and more volume (steps of 0.02 in ln V), and the shape and atoms relaxed, in the same magnetic order, the pressure changes by +1.89 and −1.73 GPa, which is a bulk modulus of 90.4 GPa. Each 1% of volume changes a by 0.34% and c by 0.32%.", "The integral of the spin density's size, which is 2.46 μB per atom, changes by −1.29% when squeezed and by +1.21% when stretched, so d ln m/d ln V is 0.63.", "The remaining notes are on the crystal's structure and ground state.", "The magnetic order is undecided, since the lowest states are too close to rank with confidence.", "In its magnetic order, a distortion strains the crystal by up to 1.6% and shifts atoms by up to 0.09 Å, which is averaged out in the structure that is given."]}, "run_times": {"this_property": ["r²SCAN relaxation in a fixed cell, 7 runs (10 atoms, 648 k-points, spin-polarised): from 33 s (2 steps) to 56 s (5 steps) on 16 vCPUs (AMD EPYC), summing to 5.2 min."]}}